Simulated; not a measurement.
{"formula": "SbI2Cl", "space_group": "Imm2", "property": "orbital make-up of the electronic states", "method": {"name": "r²SCAN+rVV10, with Löwdin's projections of the states", "program": "our DFT code", "known_error": "In our tests on 61 crystals, our DFT code and VASP agreed within 0.05 eV on a centre and 1 point on a share nine times in ten, but another choice of orbitals often changes a share by 10 to 60% of itself, and typically moves a centre by 0.1 eV, or by 0.3 for an early metal's d and 0.7 for a metal's p."}, "notes": ["Our DFT code projects the states on free atoms' orbitals, made orthogonal by Löwdin's method, and our own script averages over energy, so counts and shares are approximate.", "A shell's centre is the mean energy of the middle 80% of its filled states, over all its element's atoms, and its marks are the means around their 10% and 90% points. Its count includes its share of the bonds, so a formally empty shell has one too.", "Energies are from the valence-band top, and states are counted down to −17 eV. A shell may have gaps between its marks, so its centre is a mean and needn't be a level. Weight in a distant band can pull a mark far out, and the centre too.", "The shares of the highest filled and the lowest empty state are means over any states that are degenerate with them. Those within 0.3 eV can differ, since a flatter band nearby can outweigh that state.", "The rest of the states lies in shells that aren't named, such as most elements' outer s, or in no orbital, as between the atoms.", "These states are calculated without spin–orbit coupling, which would split I 5p and Sb 5p.", "The remaining notes are on the crystal's structure and ground state.", "The gap of a halide in r²SCAN+rVV10 is typically 25 to 35% too narrow, by our tests.", "With spin–orbit coupling a gap in r²SCAN+rVV10 is usually too narrow, so it needn't be nearer the real one than the gap without."], "caution": "The crystal's structure or ground state is in some doubt; see the notes after the results.", "structure": {"cell": {"a": 4.266, "b": 12.964, "c": 5.57}, "sites": [["Sb", "2a", 0, 0, 0], ["I", "4d", 0, 0.3343, 0.4892], ["Cl", "2a", 0, 0, 0.4309]], "relaxed_in": "r²SCAN+rVV10", "starting_structure": "a calculated one from the Alexandria database"}, "values": {"filled_shells": {"Sb 5s": {"electrons_per_atom": 1.9, "centre_eV": -8.11, "lower_mark_eV": -12.6, "upper_mark_eV": -1.0}, "Sb 5p": {"electrons_per_atom": 2.3, "centre_eV": null, "lower_mark_eV": null, "upper_mark_eV": -1.9}, "I 5p": {"electrons_per_atom": 5.2, "centre_eV": -1.66, "lower_mark_eV": -3.8, "upper_mark_eV": -0.4}, "Cl 3p": {"electrons_per_atom": 5.4, "centre_eV": -2.92, "lower_mark_eV": -5.2, "upper_mark_eV": -1.6}}, "shares_within_0.3_eV_of_the_valence_band_top_percent": {"I 5p": 79, "Sb 5s": 13, "Cl 3p": 4, "Sb 5p": 3, "the rest": 1}, "shares_within_0.3_eV_of_the_conduction_band_bottom_percent": {"Sb 5p": 66, "Cl 3p": 13, "I 5p": 6, "Sb 5s": 3, "the rest": 12}, "shares_of_the_highest_filled_state_percent": {"I 5p": 86, "Sb 5s": 12, "Sb 5p": 1, "the rest": 1}, "shares_of_the_lowest_empty_state_percent": {"Sb 5p": 70, "Cl 3p": 13, "Sb 5s": 3, "I 5p": 2, "the rest": 12}}, "ground_state": {"method": "r²SCAN+rVV10", "program": "our DFT code", "energy_above_hull_meV_per_atom": 39, "magnetic_order": "none"}, "notes_on_the_results": {"notes": ["Part of Sb 5p lies far down, among the s bands, which pull its lower mark down to −11.7 eV, and can pull its centre too, which comes out at −4.28 eV, so neither is given as a value.", "The remaining notes are on the crystal's structure and ground state.", "The crystal's relaxation moved far from the starting structure.", "The crystal's relaxation began in space group Cm with 4 atoms in the primitive cell, and ended within 0.03 Å of the higher symmetry of space group Imm2."]}, "run_times": {"this_property": ["Our DFT code, r²SCAN+rVV10 single point with density of states (4 atoms, 180 k-points, 2,156-point k-mesh for the density of states): 44 s on 16 vCPUs (Intel Xeon)."]}}